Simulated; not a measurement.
{"formula": "KCu2OsBr8", "space_group": "P-1", "property": "relaxed structure and formation energy", "method": {"name": "r²SCAN+U+rVV10 (U = 3 eV on Cu)", "program": "dft", "known_error": "On oxides, oxysalts and halides of mono- and divalent Cu in our tests, each left out of the fit of its elements' energies, it missed measured formation enthalpies by 0.02 eV per atom on average. Its competing phases and elements may have used any of our builds. Put on one zero, their energies agreed within 0.13 meV per atom in nine of ten, but about one magnetic run in fifty ended in another state."}, "notes": ["The values with spin–orbit coupling rest on a further run, with no atom moved and the spins started along c. All the others leave it out.", "The hull is built from a list of measured and predicted phases of these elements, in the same method. Most of those were relaxed by a learned potential and then loosely by DFT, which in a few left the potential's cell as it was.", "The energies of the metals with a U, and of O₂, F₂ and Cl₂, each have a shift that is fitted to measured formation enthalpies.", "A label such as Br1 counts that element's sites, in the structure's order.", "Our list of phases has no other structure of this formula, so none was compared.", "Its gap is called direct or indirect in the zone of the magnetic cell, which is twice as large as the crystal's primitive cell and folds its bands.", "Its two gaps alone don't show whether spin–orbit coupling has inverted the bands.", "The magnetic orders were compared without spin–orbit coupling, which is strong on Os, and can change which is lowest.", "r²SCAN+U+rVV10 can choose the wrong magnetic order, or give one to a crystal that really has none."], "caution": "Some of these results are doubtful; see the notes after them.", "values": {"formation_energy_eV_per_atom": -0.595, "energy_above_hull_meV_per_atom": 45, "band_gap_eV": 0.1, "gap_is_direct": true, "least_direct_gap_eV": 0.1, "density_g_per_cm3": 4.74, "volume_Å3_per_atom": 29.04, "magnetic_order": "antiferromagnetic", "kind_of_order_is_decided_in_this_method": true, "net_moment_μB_per_formula_unit": 0.0, "formation_energy_with_spin_orbit_eV_per_atom": -0.595, "band_gap_with_spin_orbit_eV": 0.07, "dimensions_of_bonding": 3, "is_polar": false, "nearest_neighbours_Å": {"Cu–Br": 2.37, "Os–Br": 2.45, "K–Br": 3.3}, "neighbours": {"K": "8 Br (6 at 3.30 to 3.35 and 2 at 3.87 Å) [2 more Br at 4.36 Å]", "Cu": "4 Br (1 at 2.37, 2 at 2.40 and 1 at 2.62 Å) [CuBr₄, with angles of 88 to 138°]", "Os": "6 Br (2 at 2.45, 2 at 2.49 and 2 at 2.53 Å) [OsBr₆ octahedron]", "Br1": "1 Os at 2.53 Å, 1 Cu at 2.62 Å (Os–Br–Cu 83°) and 1 K at 3.31 Å", "Br2": "1 Os at 2.45 Å and 1 K at 3.30 Å", "Br3": "1 Cu at 2.40 Å and 1 Os at 2.49 Å (Cu–Br–Os 89°)", "Br4": "2 Cu at 2.37 and 2.40 Å (78° apart) and 2 K at 3.35 and 3.87 Å"}, "shortest_distances_of_other_pairs_Å": {"Cu–Cu": 2.99, "Cu–Os": 3.42}, "lowest_mixture_of_other_formulas": [{"formula": "CuBr2", "space_group": "C2/m", "share_of_atoms": 0.5, "formation_energy_eV_per_atom": -0.451, "structure_is_from": "the Materials Project"}, {"formula": "K2OsBr6", "space_group": "I4/mmm", "share_of_atoms": 0.375, "formation_energy_eV_per_atom": -1.044, "structure_is_from": "the Materials Project"}, {"formula": "OsBr4", "space_group": "Cmmm", "share_of_atoms": 0.104, "formation_energy_eV_per_atom": -0.218, "structure_is_by_analogy": true}, {"formula": "Os", "share_of_atoms": 0.021}], "energy_above_that_mixture_meV_per_atom": 45}, "structure": {"cell": {"a": 6.434, "b": 6.851, "c": 8.908, "alpha": 115.57, "beta": 95.34, "gamma": 95.57}, "sites": [["K", "1a", 0, 0, 0], ["Cu", "2i", 0.3665, 0.359, 0.8332], ["Os", "1b", 0, 0, 0.5], ["Br", "2i", 0.0474, 0.7103, 0.2148], ["Br", "2i", 0.1618, 0.7889, 0.6287], ["Br", "2i", 0.3493, 0.2181, 0.5336], ["Br", "2i", 0.512, 0.7394, 0.9537]], "relaxed_in": "r²SCAN+U+rVV10 (U = 3 eV on Cu)", "before_relaxation": {"source": "a calculated one from the Alexandria database", "space_group": "P-1", "cell": {"a": 6.831, "b": 7.968, "c": 9.163, "alpha": 111.76, "beta": 96.4, "gamma": 106.72}, "sites": [["K", "1a", 0, 0, 0], ["Cu", "2i", 0.3989, 0.3854, 0.8537], ["Os", "1b", 0, 0, 0.5], ["Br", "2i", 0.0268, 0.7655, 0.2338], ["Br", "2i", 0.0949, 0.804, 0.6315], ["Br", "2i", 0.3815, 0.2073, 0.5707], ["Br", "2i", 0.491, 0.7287, 0.9527]]}}, "notes_on_the_results": {"notes": ["DFT reaches this structure both by itself and after a learned potential has taken the relaxation's first steps. No distortion of lower symmetry was looked for, except any that an order of spins or orbitals brings, so the crystal may be unstable against one.", "The crystal's relaxation moved far from the starting structure.", "Through its 4 Br, Cu shares edges with 1 Cu and 1 Os. Through its 6 Br, Os shares edges with 2 Cu. That count leaves out K.", "The crystal's strongest bonds, judged by their lengths, formed layers before its relaxation, and now form a three-dimensional network. A bond that joins them, K–Br, has shortened from 4.46 to 3.87 Å.", "The formation energy is relative to bcc K, Cu's fitted energy, hcp Os and solid Br₂.", "Occupations of the d shells' natural orbitals, out of 1 for each spin, with U = 3 eV on Cu: Cu, majority 1.00 × 3, 0.99 × 2 and minority 1.00 × 2, 0.99 × 2, 0.81.", "The crystal has moments on Os, which has no U, and in our tests on such compounds so narrow a gap in r²SCAN+U+rVV10 was typically a seventh of HSE06's."]}, "run_times": {"relaxation_and_ground_state": ["The learned potential PET-MAD, first guess at the structure, which DFT may not use (12 atoms): 19 s on 4 vCPUs (Intel Xeon).", "r²SCAN+U+rVV10 single point, 31 runs: from 7 s (12 atoms, 96 k-points, spin-polarised, light settings) to 66 s (24 atoms, 48 k-points, spin-polarised, light settings) on 16 vCPUs, summing to 15 min.", "r²SCAN+U+rVV10 relaxation, 7 runs (spin-polarised): from 24 s (12 atoms, 48 k-points, 2 steps) to 4.4 min (24 atoms, 144 k-points, 7 steps) on 16 vCPUs, summing to 12 min.", "r²SCAN+U+rVV10 single point with band energies, 3 runs (24 atoms, spin-polarised): from 14 s (3×3×3 k-mesh, bands at 11 k-points) to 3.5 min (144 k-points, bands at 46 k-points) on 16 vCPUs, summing to 5.5 min.", "r²SCAN+U+rVV10+SOC single point with band energies, 2 runs (24 atoms, 3×3×3 k-mesh): 40 s (bands at 11 k-points) and 4.1 min (with a search for the band edges over many further k-points) on 16 vCPUs.", "Together these used 10 vCPU-hours."]}}